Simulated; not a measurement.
{"formula": "K5AuP2", "space_group": "P6_3/mmc", "property": "Bader charges", "method": {"name": "r²SCAN+rVV10, with Bader's analysis of the density", "program": "our DFT code", "known_error": "In our tests on over 100 crystals, our DFT code's and VASP's mean charges of an element differed by 0.01 e in the median, and by about 0.3 e at most, in perchlorates, where our DFT code's match a calculation with all the electrons."}, "notes": ["A Bader charge is not an oxidation state: in a salt it's usually smaller, and in an alloy it also counts how the atoms share the space.", "Our own script averages the atoms' charges, and gives any maximum of the density on a bond between two like atoms of a non-metal or metalloid to those atoms.", "The values leave out spin–orbit coupling."], "caution": "The crystal's structure or ground state is in some doubt; see the notes after the results.", "values": {"mean_charges_e": {"K": 0.73, "Au": -0.75, "P": -1.45}, "mean_basin_volumes_Å3": {"K": 24.6, "Au": 35.6, "P": 46.9}}, "structure": {"cell": {"a": 5.597, "c": 18.645}, "sites": [["K", "2c", "1/3", "2/3", 0.25], ["K", "4e", 0, 0, 0.1466], ["K", "4f", "1/3", "2/3", 0.049], ["Au", "2d", "1/3", "2/3", 0.75], ["P", "4f", "1/3", "2/3", 0.6221]], "relaxed_in": "r²SCAN+rVV10", "starting_structure": "a measured one from the Crystallography Open Database"}, "ground_state": {"method": "r²SCAN+rVV10", "program": "our DFT code", "energy_above_hull_meV_per_atom": 0, "magnetic_order": "none"}, "notes_on_the_results": {"notes": ["The remaining notes are on the crystal's structure and ground state.", "At its size, the gap in r²SCAN+rVV10 is typically 20 to 40% too narrow, by our tests, and can be under half the real one."]}, "run_times": {"this_property": ["Our DFT code, r²SCAN+rVV10 single point with Bader charges (16 atoms, 98 k-points): 25 s on 4 vCPUs (AMD EPYC)."]}}